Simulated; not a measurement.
{"formula": "Yb4Mg3H14", "space_group": "P-62m", "property": "Seebeck coefficient against doping and temperature", "of": {"carriers": "electrons"}, "method": {"name": "Boltzmann equation at a constant relaxation time, on HSE06's bands with spin–orbit coupling, as our own script fitted them to its levels and r²SCAN's", "program": "The DFT code and BoltzTraP2 26.3.1", "known_error": "In our tests on 16 doped crystals with gaps under 1 eV in r²SCAN, it missed 66 measured coefficients by 20 μV/K in the median, and nine in ten by under 70."}, "notes": ["BoltzTraP2 interpolated the bands from 76 k-points that symmetry leaves distinct, and misses further points near the edges by about 1 meV.", "Each mass is that of one parabolic band with as many electrons and the same conductivity or Seebeck coefficient.", "The values without an axis are for grains of all orientations side by side.", "While one sign of carrier conducts, the coefficient depends on how the relaxation time changes with energy, and not on its length. The second set of values has scattering in proportion to the density of states, which in doped crystals missed measurements by more, nearly always falling short, and sometimes had the wrong sign.", "The highest power factor is sought among the dopings of 10¹⁷ to 10²¹ per cm³ that give the coefficient the carriers' own sign, and leave the Fermi level within 0.5 eV of the gap.", "Doping only moves the Fermi level in the static crystal's bands, which is crude at 10²¹ per cm³. Phonon drag and polarons are left out, and whether the crystal can be so doped or so heated isn't calculated.", "The remaining notes are on the crystal's structure and ground state.", "r²SCAN binds trivalent Yb too weakly, by about 0.6 eV for each Yb atom beyond its usual error, and divalent YbCl₂ by 0.4, in our tests against measurement.", "r²SCAN puts ytterbium's filled 4f states too high, so the real gap may be much wider than r²SCAN's.", "With spin–orbit coupling a gap in r²SCAN is usually too narrow, so it needn't be nearer the real one than the gap without."], "values": {"net_doping_per_cm3": [1e+18, 1e+19, 1e+20, 1e+21], "seebeck_coefficient_microvolt_per_K": {"300 K": [-608, -410, -216, -52], "600 K": [-681, -482, -286, -106], "900 K": [-730, -532, -335, -151]}, "seebeck_coefficient_with_scattering_by_density_of_states_microvolt_per_K": {"300 K": [-581, -383, -194, -26], "600 K": [-648, -450, -252, -54], "900 K": [-683, -485, -286, -89]}, "seebeck_coefficient_by_axis_microvolt_per_K": {"a": {"300 K": [-612, -414, -220, -59], "600 K": [-691, -493, -296, -120], "900 K": [-743, -545, -348, -164]}, "c": {"300 K": [-605, -407, -211, -45], "600 K": [-670, -472, -275, -90], "900 K": [-716, -518, -320, -134]}}, "conductivity_over_relaxation_time_1e18_per_ohm_m_s": {"300 K": [0.034, 0.34, 3.4, 31], "600 K": [0.031, 0.31, 3.1, 27], "900 K": [0.026, 0.26, 2.6, 22]}, "conductivity_over_relaxation_time_by_axis_1e18_per_ohm_m_s": {"a": {"300 K": [0.025, 0.25, 2.4, 25], "600 K": [0.024, 0.24, 2.4, 22], "900 K": [0.021, 0.21, 2.1, 19]}, "c": {"300 K": [0.053, 0.53, 5.2, 44], "600 K": [0.047, 0.47, 4.6, 37], "900 K": [0.037, 0.37, 3.6, 29]}}, "fermi_level_above_the_conduction_band_bottom_eV": {"300 K": [-0.12, -0.06, 0.0, 0.15], "600 K": [-0.3, -0.18, -0.05, 0.12], "900 K": [-0.49, -0.31, -0.13, 0.08]}, "conductivity_mass_in_electron_masses": {"300 K": [0.83, 0.83, 0.83, 0.9], "600 K": [0.9, 0.9, 0.9, 1.0], "900 K": [1.1, 1.1, 1.1, 1.3]}, "seebeck_mass_in_electron_masses": {"300 K": [2.4, 2.4, 2.4, 1.8], "600 K": [2.1, 2.1, 2.1, 1.9], "900 K": [2.1, 2.1, 2.1, 2.0]}, "highest_power_factor_over_relaxation_time_1e10_W_per_m_K2_s": {"300 K": 17, "600 K": 35, "900 K": 51}, "doping_at_that_power_factor_per_cm3": {"300 K": 2e+20, "600 K": 4e+20, "900 K": 8e+20}, "seebeck_coefficient_at_that_power_factor_microvolt_per_K": {"300 K": -160, "600 K": -166, "900 K": -170}, "gap_of_these_bands_eV": 1.83}, "structure": {"cell": {"a": 6.115, "c": 6.712}, "sites": [["Yb", "2c", "1/3", "2/3", 0], ["Yb", "2e", 0, 0, 0.2339], ["Mg", "3g", 0.4383, 0, 0.5], ["H", "2d", "1/3", "2/3", 0.5], ["H", "3f", 0.7367, 0, 0], ["H", "3g", 0.7739, 0, 0.5], ["H", "6i", 0.382, 0, 0.2163]], "relaxed_in": "r²SCAN", "starting_structure": "a calculated one from the Materials Project"}, "ground_state": {"method": "r²SCAN", "program": "dft", "energy_above_hull_meV_per_atom": 14, "magnetic_order": "none"}, "notes_on_the_results": {"notes": ["The bands are r²SCAN's, corrected by a fit to HSE06's own levels at 48 k-points. Near the edges the fit misses a point that is left out of it by about 8 meV, on average.", "The bands have a gap of 1.83 eV, against a gap of 0.41 eV in r²SCAN with spin–orbit coupling. HSE06 places f bands only roughly, so these results would be unreliable if the narrow f bands of Yb lay near a band edge, which this calculation doesn't tell.", "Within 0.3 eV of their bottom, the conduction bands have minima at a point near k = (0.39, 0.22, 0.5) (2 valleys), at H (2 valleys, in one spin–orbit branch, 0.04 eV higher), at M (3 valleys, 0.23 eV higher), at A (one valley, 0.24 eV higher) and further off at other points. Here k is in the reciprocal axes of the conventional cell. Near the valence band's top the fit misses one of HSE06's own levels by 84 meV. Valleys with a barrier of under 15 meV between them count as one. Where the coupling parts the spins, a valley that is named for a point may lie beside it."]}, "run_times": {"this_property": ["r²SCAN+SOC single point with band energies, 6 runs (21 atoms, 5×5×5 k-mesh): from 14 s (bands at 3 k-points) to 31 s (bands at 64 k-points) on 16 vCPUs (AMD EPYC), summing to 1.9 min.", "Gaussian-process model of a hybrid's correction to the bands, 4 runs: 1 to 2 s each on 4 vCPUs (Intel Xeon), summing to 6 s.", "HSE06+SOC single point with band energies, 4 runs (21 atoms, 3×3×3 k-mesh, light settings): from 8.5 min (bands at 9 k-points) to 11 min (bands at 12 k-points) on 16 vCPUs (AMD EPYC), summing to 37 min.", "BoltzTraP2, band interpolation and Boltzmann transport (21 atoms, 42 bands, 76 irreducible k-points): 14 s on 4 vCPUs (Intel Xeon).", "BoltzTraP2, band interpolation and search for valleys (21 atoms, 42 bands, 76 irreducible k-points): 5 s on 4 vCPUs (Intel Xeon).", "Together these used 10 vCPU-hours."]}}